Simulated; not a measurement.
{"series": "Exchange of I in MI2 with H2O, in the gas", "what_changes": "the central atom, M", "about": "These values are gathered from the members' own records, and the series may have further members that aren't given here. A pair of members is compared in the methods that have both. The methods disagree on it if two put it in opposite orders, each by more than any stated margin, and it's otherwise too close to tell if one is within that margin. Signs are counted likewise. A percentage is null where the mean size is within the margin. Agreement between methods doesn't show that they're right.", "quantities": [{"quantity": "the reaction's enthalpy at 298 K, in kJ/mol", "methods_and_checks": ["Single points, in Gaussian bases, on PBE0-D3(BJ) structures, with shared vibrational and spin–orbit terms. CCSD(T) is in a triple-zeta basis, with MP2's correction to quadruple zeta. A member may never have been made. The check that follows covers only the members that are marked as within it. On 30 measured exchange enthalpies (nearly all the mean, per ligand, of replacing all of a centre's halides, methyls or hydrides with HF or water), ωB97M-V is off by a mean of 5 kJ/mol (11%), and passes the marks that were set beforehand."], "members": [{"member": "MgI2", "ωB97M-V": 76.9, "PBE0-D3(BJ)": 86.9, "r²SCAN-D4": 78.1, "ωB97M(2)": 81.6, "CCSD(T)": 73.4}, {"member": "ZnI2", "ωB97M-V": 110.1, "PBE0-D3(BJ)": 116.9, "r²SCAN-D4": 107.1, "ωB97M(2)": 111.7, "CCSD(T)": 107.7}, {"member": "SeI2", "ωB97M-V": 93.0, "PBE0-D3(BJ)": 101.3, "r²SCAN-D4": 93.1, "ωB97M(2)": 94.7, "CCSD(T)": 99.7}, {"member": "TeI2", "ωB97M-V": 91.9, "PBE0-D3(BJ)": 102.4, "r²SCAN-D4": 91.7, "ωB97M(2)": 93.7, "CCSD(T)": 96.5}], "agreement": {"margin": 4.0, "all methods": {"on_each_member's_sign": {"agree": 4, "disagree": 0}, "on_each_pair's_order": {"agree": 5, "disagree": 0, "too_close_to_tell": 1}}, "PBE0-D3(BJ) against ωB97M-V": {"on_each_member's_sign": {"agree": 4, "disagree": 0}, "on_each_pair's_order": {"agree": 5, "disagree": 0, "too_close_to_tell": 1}, "mean_difference": 8.9, "mean_absolute_difference_as_percent_of_the_mean_size": 9.6, "mean_absolute_difference_in_changes_between_members_as_percent_of_their_mean_size": 12.7}, "r²SCAN-D4 against ωB97M-V": {"on_each_member's_sign": {"agree": 4, "disagree": 0}, "on_each_pair's_order": {"agree": 5, "disagree": 0, "too_close_to_tell": 1}, "mean_difference": -0.475, "mean_absolute_difference_as_percent_of_the_mean_size": 1.2, "mean_absolute_difference_in_changes_between_members_as_percent_of_their_mean_size": 12.8}, "ωB97M(2) against ωB97M-V": {"on_each_member's_sign": {"agree": 4, "disagree": 0}, "on_each_pair's_order": {"agree": 5, "disagree": 0, "too_close_to_tell": 1}, "mean_difference": 2.45, "mean_absolute_difference_as_percent_of_the_mean_size": 2.6, "mean_absolute_difference_in_changes_between_members_as_percent_of_their_mean_size": 9.3}, "CCSD(T) against ωB97M-V": {"on_each_member's_sign": {"agree": 4, "disagree": 0}, "on_each_pair's_order": {"agree": 5, "disagree": 0, "too_close_to_tell": 1}, "mean_difference": 1.35, "mean_absolute_difference_as_percent_of_the_mean_size": 4.6, "mean_absolute_difference_in_changes_between_members_as_percent_of_their_mean_size": 37.3}}}, {"quantity": "the saddle point's enthalpy over the separate reactants at 298 K, in kJ/mol", "methods_and_checks": ["Single points, in Gaussian bases, on PBE0-D3(BJ) structures, with shared vibrational and spin–orbit terms. CCSD(T) is in a triple-zeta basis, with MP2's correction to quadruple zeta. A member may never have been made. The check that follows covers only the members that are marked as within it. A check on 9 measured activation energies (of β-hydride elimination from alkyls of B, Al and Ga, and of the decay of SiH4, Si2H6 and GeH4) missed its marks, as only 5 gave a saddle in PBE0. With ωB97M-V added for such saddles, 9 of the same cases give one, and ωB97M-V is off by a mean of 10 kJ/mol (6.3%), and most on Si2H6, whose saddle lies under its products. Its changes between like molecules are 83% off, and too few are clear for a verdict. Any complex of the two reactants isn't calculated here. Where a Lewis acid meets a base such as NH3 or H2O, the barrier from their complex can be higher by 100 kJ/mol or more."], "members": [{"member": "ZnI2", "note": "PBE0-D3(BJ) gave no saddle here that could be followed down to both sides, so for this barrier the structures and vibrations of the saddle and the reactants are ωB97M-V's. In enthalpy the saddle lies below the separate products, so parting those takes more than this barrier.", "ωB97M-V": 88.6, "PBE0-D3(BJ)": 85.3, "r²SCAN-D4": 74.4, "ωB97M(2)": 90.0, "CCSD(T)": 84.0}, {"member": "SeI2", "ωB97M-V": 127.4, "PBE0-D3(BJ)": 116.1, "r²SCAN-D4": 103.8, "ωB97M(2)": 127.0, "CCSD(T)": 133.4}, {"member": "TeI2", "ωB97M-V": 142.6, "PBE0-D3(BJ)": 132.5, "r²SCAN-D4": 121.7, "ωB97M(2)": 146.1, "CCSD(T)": 150.4}], "agreement": {"margin": 4.0, "all methods": {"on_each_member's_sign": {"agree": 3, "disagree": 0}, "on_each_pair's_order": {"agree": 3, "disagree": 0}}, "PBE0-D3(BJ) against ωB97M-V": {"on_each_member's_sign": {"agree": 3, "disagree": 0}, "on_each_pair's_order": {"agree": 3, "disagree": 0}, "mean_difference": -8.23, "mean_absolute_difference_as_percent_of_the_mean_size": 6.9, "mean_absolute_difference_in_changes_between_members_as_percent_of_their_mean_size": 14.8}, "r²SCAN-D4 against ωB97M-V": {"on_each_member's_sign": {"agree": 3, "disagree": 0}, "on_each_pair's_order": {"agree": 3, "disagree": 0}, "mean_difference": -19.6, "mean_absolute_difference_as_percent_of_the_mean_size": 16.4, "mean_absolute_difference_in_changes_between_members_as_percent_of_their_mean_size": 17.4}, "ωB97M(2) against ωB97M-V": {"on_each_member's_sign": {"agree": 3, "disagree": 0}, "on_each_pair's_order": {"agree": 3, "disagree": 0}, "mean_difference": 1.5, "mean_absolute_difference_as_percent_of_the_mean_size": 1.5, "mean_absolute_difference_in_changes_between_members_as_percent_of_their_mean_size": 7.2}, "CCSD(T) against ωB97M-V": {"on_each_member's_sign": {"agree": 3, "disagree": 0}, "on_each_pair's_order": {"agree": 3, "disagree": 0}, "mean_difference": 3.07, "mean_absolute_difference_as_percent_of_the_mean_size": 5.1, "mean_absolute_difference_in_changes_between_members_as_percent_of_their_mean_size": 23.0}}}]}